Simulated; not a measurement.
{"formula": "HgZnS2", "space_group": "P-4m2", "property": "point defect", "of": {"defect": "Al on Zn's site"}, "method": {"name": "HSE06 supercell at one k-point, with the atoms held where r²SCAN left them after a search in PBEsol, and corrected for its size", "program": "VASP 6.6.1, with our DFT code for the band gap and the permittivities, and pydefect 0.10.1 for the correction"}, "notes": ["Charges from +1 to −1 were calculated, in a supercell of 48 atoms whose images lie 10.6 Å apart. There, at one mean-value k-point, away from Γ, VASP relaxed ten defect structures with PBEsol, and then, with r²SCAN, the best at each charge that the defect held. A relaxation stops, often at its first step in the second functional, once it is predicted to gain under 4 meV more in the first or 8 meV in the second, and that gain is counted. One that runs out of steps may have up to 50 meV left. The size correction (after Kumagai and Oba) uses a static permittivity of 11.9 to 17.4 by axis.", "Only the nearest neighbours are listed, so longer bonds may be left out.", "A shallow level's depth isn't the hybrid's own, since the model takes its mass and permittivity from the study in r²SCAN."], "caution": "Some of these results are doubtful; see the notes after them.", "values": {"host_band_gap_eV": 1.54, "stable_charges": [1, 0], "transition_levels": [{"charges": "+1/0", "above_valence_band_eV": 1.54, "below_conduction_band_eV": 0.0, "kind": "shallow donor"}]}, "structure": {"cell": {"a": 3.963, "c": 5.744}, "sites": [["Hg", "1a", 0, 0, 0], ["Zn", "1c", 0.5, 0.5, 0.5], ["S", "2g", 0, 0.5, 0.28]], "relaxed_in": "r²SCAN", "starting_structure": "a calculated one from the Open Quantum Materials Database"}, "ground_state": {"method": "r²SCAN", "program": "our DFT code", "energy_above_hull_meV_per_atom": 34, "magnetic_order": "none"}, "notes_on_the_results": {"notes": ["VASP then ran HSE06 on two of the defect's structures and on the perfect cell, with the atoms held. Those are the states that were stable in r²SCAN or might become so, and the hybrid hasn't tested any other charge. The valence-band top is the perfect cell's highest level, moved by r²SCAN's step from its k-point to the true top, and the gap of 1.5 eV is HSE06's by our DFT code. These values leave out spin–orbit coupling, which narrows the ground state's gap by 0.02 eV.", "As the Fermi level rises through the gap, the defect's charge goes from +1 to 0. (+1/0) is shallow: no deeper state of its electron was found, and a hydrogen-like model with a calculated band mass of 0.13 free-electron masses binds it by under 0.01 eV. No negative state was found to be stable in the gap.", "Counting from the valence-band top, the study from r²SCAN's energies, in the same gap, has (+1/0) shallow, under 0.01 eV from the conduction-band bottom by a hydrogen-like model.", "At a charge of +1, it has 4 S at 2.28 Å, where Zn had 4 S at 2.35 Å.", "In HSE06 some of the charge is in a band at a charge of 0, so that state is left out.", "At a charge of −1 the extra electrons spread widely from each of the search's usual starting structures that settled in PBEsol, whose conduction band lies too low. So three distorted starting structures were relaxed again at a k-point where that band lies 0.62 eV higher. The lowest structure that kept those electrons localised was relaxed in r²SCAN at the usual k-point, and kept them there too.", "These further numbers aren't settled. A state at a charge of 0 isn't counted, since some of the charge is in a band. If it is counted, then by HSE06's own states, at +1 and 0, (+1/0) lies 0.93 eV inside the conduction band. The energy of so spread an electron depends on the cell. At its one k-point, the perfect crystal's lowest empty level lies 1.17 eV above the conduction-band bottom, and the electron gains up to 0.12 eV by exchange with itself.", "The remaining notes are on the crystal's structure and ground state.", "Learned potentials relaxed some other structures of this formula and put them higher, and DFT didn't calculate them, so one may still be lower.", "Without spin–orbit coupling, a narrow gap in r²SCAN of a compound of Sb, Te, Hg or Tl can be too wide as well as too narrow."], "on_the_method": {"known_error": "Twenty donors' levels were 0.13 eV from measured ones on average, but the eight deeper than 0.1 eV were 0.3 off and the worst 1.2."}}, "run_times": {"this_property": ["Our DFT code, r²SCAN single point (4 atoms, 96 k-points): 6 s on 4 vCPUs (AMD EPYC).", "Our DFT code, HSE06 single point with band energies (4 atoms, 245 k-points, bands at 2 k-points): 23 s on 16 vCPUs (AMD EPYC).", "Our DFT code, r²SCAN single point with band energies (4 atoms, 216 k-points, bands at 4 k-points): 6 s on 4 vCPUs (AMD EPYC).", "Our DFT code, r²SCAN DFPT Γ-point phonons, permittivity and Born charges with their ground state (4 atoms, 256 k-points, 864-point k-mesh for the density and further k-points of its own for the field's response): 69 s on 4 vCPUs (AMD EPYC).", "pydefect, finite-size charge corrections, 11 runs: 2 to 3 s each on 4 vCPUs, summing to 24 s.", "Its runs, timed or not, include those on the perfect crystal, and the semilocal search for the defect's structures."]}}